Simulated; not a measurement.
{"formula": "SrO", "space_group": "Fm-3m", "property": "the elastic constants, and the bulk, shear and Young's moduli", "method": {"name": "small strains, starting from the crystal as relaxed in optB86b-vdW", "program": "VASP 6.6.1", "run_in": "optB86b-vdW", "as_run": ["VASP strained the relaxed crystal, in optB86b-vdW."], "in_general": "The cell is strained slightly along each independent direction, its atoms are relaxed, and the elastic constants are read from the stresses, in the ground state's own method and magnetic order. The moduli are Hill's means for a dense polycrystal at 0 K. They say how a perfect crystal gives at first, and nothing of when it yields or breaks. Our DFT code, VASP or ABINIT gives the forces and stresses, and our own scripts fit the constants to them. Outside our DFT code they also relax the atoms, and they correct VASP's stress for its cutoff."}, "notes": ["VASP strained the relaxed crystal, in optB86b-vdW."], "structure": {"cell": {"a": 5.154}, "sites": [["Sr", "4a", 0, 0, 0], ["O", "4b", 0.5, 0.5, 0.5]], "relaxed_in": "optB86b-vdW", "starting_structure": "a measured one from the Crystallography Open Database"}, "values": {"bulk_modulus_in_GPa": 92, "shear_modulus_in_GPa": 59, "Young's_modulus_in_GPa": 146}, "notes_on_the_results": {"notes": ["Elastic constants in GPa (atoms relaxed under strains of about 1%): C₁₁ = 183, C₁₂ = 45.9, C₄₄ = 53.4.", "A polycrystal, by Hill's mean: bulk modulus 91.6 GPa, shear modulus 59.0 GPa, Young's modulus 146 GPa, Poisson's ratio 0.23."]}, "run_times": {"this_calculation": ["The learned potential PET-OMat, finite-difference Hessian to precondition DFT's relaxation, 2 runs (2 atoms): 1 s each on 4 vCPUs (AMD EPYC).", "VASP, optB86b-vdW relaxation in a fixed cell for the elastic constants, 2 runs (2 atoms, 8×8×8 k-mesh, 1 step): 41 s each on 16 vCPUs (AMD EPYC).", "Together these used 22 vCPU-minutes."]}}